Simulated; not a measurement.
{"formula": "C13H11Cl2N2Sb", "space_group": "P2_1/m", "property": "relaxed structure and formation energy", "method": {"name": "r²SCAN+rVV10", "program": "dft", "known_error": "On molecular and organic crystals with hydrogen in our tests, none with a Hubbard U, it put 14 formation energies 0.1 eV per atom below their measured enthalpies, and made volumes 5% too small, on average. Its competing phases and elements may have used any of our builds. Put on one zero, their energies agreed within 0.13 meV per atom in nine of ten, but about one magnetic run in fifty ended in another state."}, "notes": ["A learned potential took the relaxation's first steps, and DFT finished it. No distortion of lower symmetry was looked for, except any that an order of spins or orbitals brings, so the crystal may be unstable against one.", "The values with spin–orbit coupling rest on a further run, with no atom moved. All the others leave it out.", "The hull is built from a list of measured and predicted phases of these elements, in the same method. Most of those were relaxed by a learned potential and then loosely by DFT, which in a few left the potential's cell as it was.", "The formation energy leaves out zero-point energy, which matters with so much hydrogen.", "The cohesive energy is relative to free atoms, and not to free molecules.", "An organic compound can lie far above the hull and still keep, since its bonds change only over high barriers.", "The groups are judged by their atoms' distances, and leave out bonds to metals.", "A label such as H1 counts that element's sites, in the structure's order.", "Our list of phases has no other structure of this formula, so none was compared.", "In a crystal of molecules, the gap in r²SCAN+rVV10 was typically 35 to 45% narrower than by G₀W₀ in our tests."], "structure": {"cell": {"a": 5.364, "b": 15.98, "c": 7.607, "beta": 96.16}, "sites": [["N", "4f", 0.1335, 0.1648, 0.1403], ["H", "2e", 0.1674, 0.25, 0.6466], ["H", "4f", 0.0087, 0.5333, 0.2436], ["H", "4f", 0.0302, 0.6941, 0.2196], ["H", "4f", 0.2815, 0.0525, 0.0701], ["H", "4f", 0.3066, 0.5383, 0.5891], ["H", "4f", 0.4905, 0.6726, 0.4951], ["C", "2e", 0.084, 0.25, 0.7711], ["C", "4f", 0.0082, 0.5342, 0.7554], ["C", "4f", 0.0287, 0.7053, 0.765], ["C", "4f", 0.146, 0.0818, 0.1465], ["C", "4f", 0.1807, 0.5739, 0.663], ["C", "4f", 0.194, 0.6617, 0.6646], ["C", "4f", 0.366, 0.7075, 0.5713], ["Sb", "2e", 0.3882, 0.25, 0.9771], ["Cl", "4f", 0.4736, 0.6088, 0.1736]], "relaxed_in": "r²SCAN+rVV10", "before_relaxation": {"source": "a measured one from the Crystallography Open Database", "space_group": "P2_1/m", "cell": {"a": 5.443, "b": 15.996, "c": 7.709, "beta": 96.32}, "sites": [["N", "4f", 0.1421, 0.1649, 0.1425], ["H", "2e", 0.164, 0.25, 0.668], ["H", "4f", 0.0104, 0.5251, 0.2459], ["H", "4f", 0.013, 0.7, 0.216], ["H", "4f", 0.266, 0.0534, 0.0844], ["H", "4f", 0.2795, 0.5419, 0.6037], ["H", "4f", 0.4665, 0.6785, 0.5084], ["C", "2e", 0.09, 0.25, 0.7782], ["C", "4f", 0.0023, 0.5342, 0.7563], ["C", "4f", 0.02, 0.7052, 0.7633], ["C", "4f", 0.1511, 0.0816, 0.148], ["C", "4f", 0.1707, 0.5737, 0.6661], ["C", "4f", 0.1825, 0.6617, 0.6657], ["C", "4f", 0.353, 0.7078, 0.5713], ["Sb", "2e", 0.3916, 0.25, 0.9799], ["Cl", "4f", 0.4735, 0.611, 0.172]]}}, "values": {"formation_energy_eV_per_atom": -0.119, "energy_above_hull_meV_per_atom": 206, "cohesive_energy_eV_per_atom": 4.98, "band_gap_eV": 2.18, "gap_is_direct": false, "least_direct_gap_eV": 2.24, "density_g_per_cm3": 1.99, "volume_Å3_per_atom": 11.18, "magnetic_order": "none", "formation_energy_with_spin_orbit_eV_per_atom": -0.118, "band_gap_with_spin_orbit_eV": 2.18, "least_direct_gap_with_spin_orbit_eV": 2.24, "covalent_groups_of_non_metals_per_formula_unit": {"C12H8N2": 1, "CH3": 1}, "dimensions_of_bonding": 0, "is_polar": false, "nearest_neighbours_Å": {"H–C": 1.08, "N–C": 1.33, "C–C": 1.36, "C–Sb": 2.14, "H–Cl": 2.55}, "neighbours": {"N": "2 C at 1.33 and 1.35 Å (119° apart) and 1 Sb at 2.37 Å", "H1, H2, H3, H4, H5 and H6": "1 C at 1.08 to 1.09 Å", "C1": "3 H at 1.09 Å and 1 Sb at 2.14 Å", "C2, C5 and C7": "1 H at 1.08 Å and 2 C at 1.36 to 1.43 Å (C–C–C 119 to 121°)", "C3": "1 N at 1.35 Å and 2 C at 1.41 and 1.43 Å", "C4": "1 H at 1.08 Å, 1 N at 1.33 Å and 1 C at 1.40 Å (N–C–C 122°)", "C6": "3 C (1 at 1.40, 1 at 1.41 and 1 at 1.43 Å)", "Sb": "1 C at 2.14 Å, 2 N at 2.37 Å and 2 Cl at 2.67 Å", "Cl": "1 H at 2.55 Å (bonded to another atom) and 1 Sb at 2.67 Å"}, "lowest_mixture_of_other_formulas": [{"formula": "C", "share_of_atoms": 0.422}, {"formula": "NH4Cl", "space_group": "P-43m", "share_of_atoms": 0.414, "formation_energy_eV_per_atom": -0.706, "structure_is_from": "the Materials Project"}, {"formula": "CH4", "space_group": "I-43m", "share_of_atoms": 0.129, "formation_energy_eV_per_atom": -0.258, "structure_is_from": "the Materials Project"}, {"formula": "Sb", "share_of_atoms": 0.035}], "energy_above_that_mixture_meV_per_atom": 206}, "measured": ["Measured at 120 K: a = 5.443 Å, b = 15.996 Å, c = 7.709 Å and β = 96.32° (Benjamin et al., Organometallics, 2012; COD 4068112). The relaxed volume is 2.8% smaller. In the measured cell, the relaxed fractional coordinates put every atom but H within 0.08 Å of its measured place, and every H within 0.21 Å. A measured place of H is often rough, above all where it was found with X-rays, which hardly see H and put it too near the atom that it is bonded to."], "notes_on_the_results": {"notes": ["The strongest bonds, judged by their lengths, form separate C₁₃SbN₂H₁₁Cl₂ groups, and the shortest contact between those is H–H at 2.55 Å. Between atoms other than H it is N–C at 3.35 Å.", "The formation energy is relative to N₂ molecules, H₂ molecules, graphite, rhombohedral Sb and Cl₂ molecules.", "No moments survive from a start with parallel spins.", "The band gap is indirect, from a point near k = (0.41, 0, 0.18) to the zone-boundary point k = (0, 0, 0.5). The least direct gap lies at the zone-boundary point k = (0, 0, 0.5). Here k is in the reciprocal axes of the conventional cell."]}, "run_times": {"relaxation_and_ground_state": ["The learned potential PET-MAD, first guess at the structure, which DFT may not use (58 atoms): 22 s on 4 vCPUs (Intel Xeon).", "r²SCAN+rVV10 single point, 2 runs (58 atoms): 9 s (12 k-points) and 20 s (16 k-points, spin-polarised) on 16 vCPUs (AMD EPYC).", "r²SCAN+rVV10 relaxation, 2 runs (58 atoms): 27 s (72 k-points, 2 steps) and 33 s (16 k-points, 11 steps) on 16 vCPUs (AMD EPYC).", "r²SCAN+rVV10 single point with band energies, 2 runs (58 atoms, 18 k-points): 12 s (bands at 26 k-points) and 21 s (bands at 56 k-points) on 16 vCPUs (AMD EPYC).", "r²SCAN+rVV10+SOC single point with band energies (58 atoms, 12 k-points, bands at 14 k-points): 24 s on 16 vCPUs (AMD EPYC).", "Together these used 40 vCPU-minutes."]}}